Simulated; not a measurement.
{"formula": "Y2ZnSe4", "space_group": "Fd-3m", "property": "shifts of the vibrations at Γ with pressure", "method": {"name": "harmonic modes at Γ, from force constants by displacements in r²SCAN+rVV10, in cells with 2% less and more volume, with the shape and atoms relaxed", "program": "The DFT code, with our own scripts for the modes and their slopes", "known_error": "In our tests on 14 insulators without moments, half of 62 measured slopes, all under 10 cm⁻¹ per GPa, were met within 0.4, and nine in ten within 1.1."}, "notes": ["A Grüneisen parameter is −d ln ν/d ln V, and a slope is that times the frequency over the bulk modulus, both at zero pressure and 0 K.", "In our tests, two codes' Grüneisen parameters differed by up to 0.15 for lines above 170 cm⁻¹, and mostly by up to 0.4 for those from 90 to 150, and none under 90 was compared. For a line near 90 cm⁻¹ that pressure softens fast, they were −5.9 and −4.4.", "Polar modes are taken at their transverse frequencies.", "The remaining notes are on the crystal's structure and ground state.", "A real form can lie above another if it is made at high pressure or temperature. DFT can also misrank two forms, as r²SCAN puts rutile above anatase, and hcp Co above bcc."], "caution": "The crystal's structure or ground state is in some doubt; see the notes after the results.", "structure": {"origin_choice": 2, "cell": {"a": 11.412}, "sites": [["Y", "16c", 0, 0, 0], ["Zn", "8b", 0.375, 0.375, 0.375], ["Se", "32e", 0.2492, 0.2492, 0.2492]], "relaxed_in": "r²SCAN+rVV10", "starting_structure": "a calculated one from the Materials Project"}, "values": {"highest_mode_slope_cm-1_per_GPa": 5.5, "highest_mode_gruneisen_parameter": 1.44, "least_gruneisen_parameter_of_modes_from_50_cm-1": -1.6, "modes": [{"frequency_cm-1": 51, "symmetry": "T2u", "allowed_in": "neither Raman nor infrared", "gruneisen_parameter": -1.6, "slope_cm-1_per_GPa": -1.3, "kinetic_energy_and_motion": "Se 51%, Y 49%"}, {"frequency_cm-1": 79, "symmetry": "T1u", "allowed_in": "infrared", "gruneisen_parameter": -0.4, "slope_cm-1_per_GPa": -0.5, "kinetic_energy_and_motion": "Se 46%, Zn 33%, Y 21%; bends ZnSe₄ groups"}, {"frequency_cm-1": 91, "symmetry": "Eu", "allowed_in": "neither Raman nor infrared", "gruneisen_parameter": -0.4, "slope_cm-1_per_GPa": -0.6, "kinetic_energy_and_motion": "Y 53%, Se 47%"}, {"frequency_cm-1": 109, "symmetry": "T2g", "allowed_in": "Raman", "gruneisen_parameter": 0.9, "slope_cm-1_per_GPa": 1.6, "kinetic_energy_and_motion": "Zn 68%, Se 32%"}, {"frequency_cm-1": 122, "symmetry": "Eg", "allowed_in": "Raman", "gruneisen_parameter": 0.9, "slope_cm-1_per_GPa": 1.8, "kinetic_energy_and_motion": "Se 100%; bends ZnSe₄ groups"}, {"frequency_cm-1": 122, "symmetry": "T1g", "allowed_in": "neither Raman nor infrared", "gruneisen_parameter": 1.0, "slope_cm-1_per_GPa": 1.9, "kinetic_energy_and_motion": "Se 100%; turns ZnSe₄ groups"}, {"frequency_cm-1": 153, "symmetry": "T2g", "allowed_in": "Raman", "gruneisen_parameter": 1.1, "slope_cm-1_per_GPa": 2.5, "kinetic_energy_and_motion": "Se 92%"}, {"frequency_cm-1": 155, "symmetry": "T1u", "allowed_in": "infrared", "gruneisen_parameter": 1.6, "slope_cm-1_per_GPa": 3.9, "kinetic_energy_and_motion": "Y 63%, Se 34%; stretches Y–Se"}, {"frequency_cm-1": 159, "symmetry": "T2u", "allowed_in": "neither Raman nor infrared", "gruneisen_parameter": 1.8, "slope_cm-1_per_GPa": 4.4, "kinetic_energy_and_motion": "Y 51%, Se 49%; stretches Y–Se"}, {"frequency_cm-1": 169, "symmetry": "T1u", "allowed_in": "infrared", "gruneisen_parameter": 2.9, "slope_cm-1_per_GPa": 7.6, "kinetic_energy_and_motion": "Zn 52%, Se 37%; stretches Zn–Se antisymmetrically"}, {"frequency_cm-1": 174, "symmetry": "Eu", "allowed_in": "neither Raman nor infrared", "gruneisen_parameter": 1.89, "slope_cm-1_per_GPa": 5.2, "kinetic_energy_and_motion": "Se 53%, Y 47%; stretches Y–Se"}, {"frequency_cm-1": 175, "symmetry": "A2u", "allowed_in": "neither Raman nor infrared", "gruneisen_parameter": 1.11, "slope_cm-1_per_GPa": 3.0, "kinetic_energy_and_motion": "Se 72%, Y 28%; stretches Zn–Se symmetrically"}, {"frequency_cm-1": 190, "symmetry": "T2g", "allowed_in": "Raman", "gruneisen_parameter": 2.61, "slope_cm-1_per_GPa": 7.8, "kinetic_energy_and_motion": "Se 75%, Zn 25%; stretches Zn–Se antisymmetrically"}, {"frequency_cm-1": 210, "symmetry": "A1g", "allowed_in": "Raman", "gruneisen_parameter": 1.57, "slope_cm-1_per_GPa": 5.2, "kinetic_energy_and_motion": "Se 100%; stretches Zn–Se symmetrically"}, {"frequency_cm-1": 221, "symmetry": "T1u", "allowed_in": "infrared", "gruneisen_parameter": 1.26, "slope_cm-1_per_GPa": 4.4, "kinetic_energy_and_motion": "Y 73%, Se 26%; stretches Y–Se"}, {"frequency_cm-1": 244, "symmetry": "A2u", "allowed_in": "neither Raman nor infrared", "gruneisen_parameter": 1.44, "slope_cm-1_per_GPa": 5.5, "kinetic_energy_and_motion": "Y 72%, Se 28%; stretches Y–Se"}], "bulk_modulus_GPa": 63}, "ground_state": {"method": "r²SCAN+rVV10", "program": "dft", "energy_above_hull_meV_per_atom": 47, "magnetic_order": "none"}, "notes_on_the_results": {"notes": ["A separate calculation of its harmonic spectrum, by frozen waves, found no imaginary mode at its own wavevectors.", "The remaining notes are on the crystal's structure and ground state.", "Another structure of this formula, one built by analogy with a form of Y₂ZnS₄, in space group Pnma, lies 24 meV per atom below the crystal.", "At its size, the gap in r²SCAN+rVV10 is typically 20 to 40% too narrow, by our tests, and can be under half the real one."]}, "run_times": {"this_property": ["r²SCAN+rVV10 relaxation in a fixed cell, 3 runs (14 atoms, 5×5×5 k-mesh): from 6 s (1 step) to 10 s (3 steps) on 16 vCPUs (AMD EPYC), summing to 25 s.", "r²SCAN+rVV10 finite-difference Γ-point phonons with their ground state, 4 runs (14 atoms): from 49 s (5×5×5 k-mesh) to 2.3 min (432 k-points) on 16 vCPUs (AMD EPYC), summing to 7.0 min.", "Together these used 2.0 vCPU-hours."]}}